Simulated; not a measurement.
{"fragment": "Ir(CH2CHCH2)(CO)3", "formula": "IrC6H5O3", "covered_by": "CH2CHCH2*, 5 in the cell, or 3.1 a nm²", "face": "Ir(111)", "about": "Part of a network of reactions for the thermal atomic layer deposition of Ir on itself. The slab was cut from the crystal at rev-vdW-DF2's lattice (a = 3.859 Å), and is 11.1 Å thick, with its lowest 67% of atoms held. In rev-vdW-DF2's tests of this slab with Cl, CO and an adatom, a finer k-mesh than the energies' moved an energy of adsorption by up to 0.02 eV (1.0%), a wider cell (where the site was the same) by 0.05 eV (2.3%), and more held layers by 0.06 eV (2.9%), where the percentages are of those energies' mean size.", "method": "Plane-wave PAW DFT in our DFT code. rev-vdW-DF2 made the structures and vibrations, from starts that learned potentials proposed, and r²SCAN+rVV10, optB88-vdW and RPBE are single points on those structures. optB88-vdW is close kin to rev-vdW-DF2, so their agreement shows little. RPBE has no dispersion, so it binds large fragments too weakly, to the slab and to each other. A star marks what is adsorbed. Energies are electronic, with no zero-point energy unless they say so. PET-MAD ran with D3 dispersion. The slab is Ir150, with its lowest 100 atoms held, in a cell of 1.61 nm² by 30 Å, with a dipole correction. Its k-mesh is 2×2 shifted for structures and 3×3 shifted for energies, which are extrapolated from a Gaussian smearing of 0.2 eV. Each energy had a search for lower electronic states. rev-vdW-DF2's also tested for a magnet, and the other methods have spin only where it found one. In a bond or a structure the slab's atoms are marked (s) and the layer's (l), and z is from the slab's highest atom under the layer alone. Atoms count as bonded within 1.22 times the sum of their covalent radii plus 0.1 Å, and hollows of different stacking aren't told apart. Wavenumbers are with the slab held still, so by the reduced mass the stretch of a bond to one of its atoms is too low, by up to about half where that atom is much the lighter. The layer is held still too, so the stretch of a heavy atom's bond to one of its light atoms can be several times too low. The layer's copies are spectators, and whatever the equation names is added to them. Every structure has that same count, which stay whole on the slab but are arranged anew, and its energy is taken against the layer alone, as its own search arranged it, which needn't be the lowest way. What is added can squeeze the spectators into the rest of a small cell, which can cost more than on a wide face at this coverage. Only a metal atom that is added, bare or in a complex, may bond to spectators, and not if one of its ligands is their like. Any other bond to one counts as another species, and so as another step. Whether such a layer would form, or last at a process's temperature, isn't tested here.", "the_layer_alone_in_rev-vdW-DF2": {"copies_by_their_bonds": {"C to 1 Ir (×3)": 5}}, "known_errors": ["Against 9 binding energies of H, O and small molecules on Ru, Rh and Ir, derived from measurements, the mean absolute error was 0.33 eV (29% of the mean size) in rev-vdW-DF2, 0.49 (43%) in r²SCAN+rVV10, 0.33 (29%) in optB88-vdW and 0.29 (25%) in RPBE. In rev-vdW-DF2, all of them were too strong. RPBE's error is mostly that of NH₃ and two alkanes, which it binds too weakly or not at all. In rev-vdW-DF2, 7 differences between them of over 0.2 eV (0.61 on average) were 25% off, and 100% had the right sign. So rev-vdW-DF2 missed our pass mark (0.2 eV and 25%, with differences under 50% off and 85% right in sign). Trends between faces are barely tested. No measured case had a halogen, a precursor or a large ligand, or was on Mo or a compound.", "In all 26 whole reactions that were checked against tabulated enthalpies (of metal halides, carbonyls and RuO₄), all four methods put the way from the gaseous precursor to the film too far uphill, by a mean 1.6 to 1.9 eV a molecule (47% to 57% of the mean size). Their spread doesn't show this error, and how it's shared among the steps is unknown.", "That check is of clean faces. Among spectators only two values were checked, water's binding among O on Ru and CO's barrier to burning among O on Rh (with 0.44 of a layer, against the measured 0.5), and the mean absolute error was 0.18 eV (20% of the mean size) in rev-vdW-DF2, 0.33 (37%) in r²SCAN+rVV10, 0.18 (21%) in optB88-vdW and 0.27 (30%) in RPBE. These are too few for a pass.", "A lower arrangement may exist. A fragment that is no step's reactant has seldom had such a start.", "Of 161 random states and tops on covered faces, a search twice as long from another seed found one lower by over 0.1 eV for 29 (18%), by 1.12 eV at most, and only a higher one for 25. It found one for 1 of the 2 that had none.", "In 14 random cases with no spin in the narrower cells, VASP's r²SCAN+rVV10 gave the saddles' heights over their two ends within 0.008 eV of this program's on average (1.0% of their mean size), and 0.04 eV at worst."], "search": "The learned potential PET-MAD relaxed 56 starts, and then 32 changes to the lowest. The starts brought the free molecule down onto the layer or into a hole in it, or took its poses from the clean face, so a lower form may lie behind a barrier. One more had DFT's state on the clean face, held while the spectators settled. Some were set aside, as it broke up (1 start). Another learned potential relaxed the lowest again. DFT relaxed 4 of the proposed structures.", "reaction": "Ir(CH2CHCH2)(CO)3(g) → Ir(CH2CHCH2)(CO)3*", "its_energy_eV": {"covered": {"rev-vdW-DF2": -3.06, "r²SCAN+rVV10": -3.74, "optB88-vdW": -2.83, "RPBE": 0.33, "range": "4.07 eV, 163% of their mean size (0.91 eV without RPBE)", "signs": "differ, but only by RPBE's"}, "clean": {"rev-vdW-DF2": -3.91, "r²SCAN+rVV10": -4.57, "optB88-vdW": -3.78, "RPBE": -1.8}}, "rise_from_the_clean_face_eV": {"rev-vdW-DF2": 0.85, "r²SCAN+rVV10": 0.83, "optB88-vdW": 0.95, "RPBE": 2.12, "range": "1.29 eV, 109% of their mean size (0.12 eV without RPBE)", "signs": "agree"}, "entrance": "PET-MAD pressed the molecule through the layer onto the slab and lifted it off in several ways, and DFT relaxed only the highest point of the lowest one or two, with the height of its centre held and springs that keep its bonds from stretching far, which can raise it. A point whose layer then moved by over 0.8 Å is passed over, so the easiest way in may be lower. It lay 4.4 Å from the slab, and at -0.09 eV against the free molecule in rev-vdW-DF2. So no clear barrier over the gas was seen, but the potential may hide one further in. The layer moved by up to 0.5 Å in that relaxation, so a point further in may lie higher.", "in_rev-vdW-DF2": {"bonded": "Ir to 3 Ir; C to 1 Ir (×2); C to 3 Ir", "bonded_on_the_clean_face": "Ir to 3 Ir; C to 1 Ir (×2); C to 3 Ir", "bonds_to_the_slab_Å": {"Ir1–Ir(s)": [2.71, 2.77, 2.84], "C10–Ir(s)": [1.95], "C12–Ir(s)": [2.0], "C14–Ir(s)": [2.05, 2.07, 2.07]}, "own_bonds_Å": {"Ir1–C2": 2.26, "Ir1–C5": 2.17, "C2–C5": 1.41, "Ir1–C7": 2.17, "C5–C7": 1.43, "Ir1–C10": 2.13, "C10–O11": 1.19, "Ir1–C12": 1.97, "C12–O13": 1.2, "C14–O15": 1.25}, "bader_charge_e": -0.69, "bader_charges_e": {"Ir1": 0.55, "C2": -0.09, "C5": -0.06, "C7": -0.12, "C10": 0.8, "O11": -1.12, "C12": 0.77, "O13": -1.14, "C14": 0.51, "O15": -1.09}, "work_function_eV": {"the_layer_alone": 4.1, "with_it": 4.36}, "wavenumbers_cm-1": "61 67 70 101 115 145 160 193 197 235 244 288 318 361 377 390 399 426 452 469 485 488 518 548 623 786 801 921 924 955 978 1016 1189 1223 1389 1435 1449 1488 1681 1757 3018 3048 3083 3107 3143", "to_the_nearest_spectators_Å": ["O13–H(l) 2.04", "H8–H(l) 2.12", "O13–H(l) 2.23"], "structure_Å": "Ir1 0.00 0.00 2.20; C2 -0.53 0.44 4.35; H3 -0.30 1.44 4.72; H4 -1.57 0.12 4.42; C5 0.52 -0.50 4.25; H6 1.54 -0.20 4.49; C7 0.28 -1.70 3.51; H8 1.15 -2.33 3.29; H9 -0.67 -2.23 3.61; C10 -0.09 2.12 1.99; O11 -0.03 2.99 2.80; C12 -1.89 -0.48 1.92; O13 -2.81 -0.62 2.69; C14 2.53 0.17 1.08; O15 2.41 0.26 2.32; Ir(s) 1.12 -0.70 -0.17; Ir(s) -0.20 1.77 0.08; Ir(s) -1.61 -0.67 -0.04; Ir(s) 3.88 -0.68 -0.20; Ir(s) 2.55 1.77 -0.22; H(l) -3.45 -2.54 2.44; H(l) 1.04 -4.24 2.38; H(l) -4.65 0.54 2.17"}, "doubts": ["Some of these results are doubtful; see the notes after them."], "notes_on_the_results": {"doubts": ["Ir(CH2CHCH2)(CO)3* has a ligand that touches its Ir only by another atom than the usual C, which is 2.77 Å away.", "Ir(CH2CHCH2)(CO)3* is 0.34 eV higher in rev-vdW-DF2 in the lowest pose found with no bond past the usual limit.", "Ir(CH2CHCH2)(CO)3* on the clean face has a ligand that touches its Ir only by another atom than the usual C, which is 2.81 Å away.", "Ir(CH2CHCH2)(CO)3* on the clean face is 0.35 eV higher in rev-vdW-DF2 in the lowest pose found with no bond past the usual limit.", "In rev-vdW-DF2 2 of 6 starts of Ir(CH2CHCH2)(CO)3* on the clean face didn't stay as they were. The lowest of those became Ir(CH2CHCH2)(CO)2* + CO*, 0.31 eV below the given state, which may be short-lived.", "On PET-MAD 58 of 112 starts of Ir(CH2CHCH2)(CO)3* on the clean face broke up, so it may split as it lands. Its state is only the lowest that stayed whole."]}, "run_times": ["a search for a fragment's layers with the learned potential PET-MAD (246 atoms): 9,008 s on 16 vCPUs (AMD EPYC).", "anneals by molecular dynamics, and relaxations with a learned potential, and not DFT (190 atoms): 120 s on one shared H100.", "relaxations with a learned potential, and not DFT, 2 runs (190 to 205 atoms): 2 s each on one shared H100.", "rev-vdW-DF2 relaxation of a slab in our DFT code, 8 runs (190 to 205 atoms): 418 to 1,508 s each on 16 vCPUs (Intel Xeon).", "a run of our DFT code that needed more memory, 2 runs (190 atoms): 584 to 588 s each on 16 vCPUs (Intel Xeon).", "rev-vdW-DF2 single point on a slab in our DFT code, with a search for lower electronic states, 4 runs (190 to 205 atoms): 800 to 3,054 s each on 32 vCPUs (AMD EPYC, Intel Xeon).", "a search for a fragment's poses with the learned potential PET-MAD (165 atoms): 4,742 s on 16 vCPUs (AMD EPYC).", "a search for a fragment's poses among spectators with the learned potential PET-MAD (205 atoms): 3,122 s on 16 vCPUs (Intel Xeon).", "a search for spectators' places around a held fragment with the learned potential PET-MAD (205 atoms): 311 s on 16 vCPUs (AMD EPYC).", "r²SCAN+rVV10 single point on a slab in our DFT code, with a search for lower electronic states, 2 runs (190 atoms): 710 to 3,040 s each on 16 vCPUs (AMD EPYC, Intel Xeon).", "optB88-vdW single point on a slab in our DFT code, with a search for lower electronic states, 2 runs (190 atoms): 582 to 666 s each on 16 vCPUs (Intel Xeon).", "RPBE single point on a slab in our DFT code, with a search for lower electronic states, 2 runs (190 atoms): 220 to 260 s each on 16 vCPUs (AMD EPYC).", "rev-vdW-DF2 single point on a slab in our DFT code, with a search for lower electronic states, 2 runs (190 atoms): 129 to 373 s each on 16 vCPUs (AMD EPYC, Intel Xeon).", "rev-vdW-DF2 force constants of an adsorbate by finite differences in our DFT code, 3 runs (205 atoms): 2,144 to 2,965 s each on 16 vCPUs (AMD EPYC, Intel Xeon).", "r²SCAN+rVV10 single point on a slab in our DFT code, with a search for lower electronic states, 2 runs (205 atoms): 441 to 531 s each on 32 vCPUs (AMD EPYC).", "optB88-vdW single point on a slab in our DFT code, with a search for lower electronic states, 2 runs (205 atoms): 130 to 251 s each on 32 vCPUs (AMD EPYC, Intel Xeon).", "RPBE single point on a slab in our DFT code, with a search for lower electronic states, 2 runs (205 atoms): 127 to 135 s each on 32 vCPUs (AMD EPYC).", "rev-vdW-DF2 relaxation with a molecule's height held in our DFT code, with the learned potential PET-MAD choosing the steps, 2 runs (205 atoms): 977 to 1,301 s each on 16 vCPUs (AMD EPYC, Intel Xeon)."]}